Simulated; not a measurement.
{"formula": "IrAsP", "space_group": "P2_1/c", "property": "infrared spectrum", "method": {"name": "r²SCAN, from the harmonic vibrations at Γ and the Born charges", "program": "dft", "known_error": "In our tests of r²SCAN on 200 measured infrared and Raman lines of 41 crystals, half of the frequencies were within 1.6% and nine in ten within 7%, soft ones worst, but no intensity was compared with a measurement."}, "notes": ["By symmetry, the optical modes are 9Ag + 9Bg, seen in Raman spectra alone; and 8Au + 7Bu, seen in infrared spectra alone.", "Only a few kinds of bond are examined in naming a mode's motion, so it may also stretch others.", "The lines are at their harmonic, transverse frequencies. Stability away from Γ wasn't calculated. Intensities are areas, averaged over directions and for a mole of the formula as it's written. A relative one has the largest as 100, and is null where symmetry forbids the line. Brackets give the direction of the field that is absorbed. Only the main shares of the kinetic energy are given.", "The values leave out spin–orbit coupling."], "caution": "Some of these results are doubtful; see the notes after them.", "values": {"infrared_active_lines": 15, "strongest_line_cm-1": 349, "its_intensity_km_per_mol": 230, "total_intensity_km_per_mol": 1281, "highest_polar_longitudinal_frequency_cm-1": 462, "lines": [{"frequency_cm-1": 122, "symmetry": "Bg", "relative_intensity": null, "raman_active": true, "kinetic_energy": "Ir 67%, As 25%"}, {"frequency_cm-1": 123, "symmetry": "Ag", "relative_intensity": null, "raman_active": true, "kinetic_energy": "Ir 64%, As 29%"}, {"frequency_cm-1": 134, "symmetry": "Au (∥ b)", "relative_intensity": 0, "raman_active": false, "kinetic_energy": "Ir 84%"}, {"frequency_cm-1": 139, "symmetry": "Bg", "relative_intensity": null, "raman_active": true, "kinetic_energy": "Ir 78%, As 16%"}, {"frequency_cm-1": 141, "symmetry": "Ag", "relative_intensity": null, "raman_active": true, "kinetic_energy": "Ir 78%, As 17%"}, {"frequency_cm-1": 150, "symmetry": "Au (∥ b)", "relative_intensity": 5, "raman_active": false, "kinetic_energy": "Ir 79%, As 16%"}, {"frequency_cm-1": 171, "symmetry": "Bu (⊥ b)", "relative_intensity": 0, "raman_active": false, "kinetic_energy": "Ir 99%"}, {"frequency_cm-1": 192, "symmetry": "Ag", "relative_intensity": null, "raman_active": true, "kinetic_energy": "Ir 78%, As 19%"}, {"frequency_cm-1": 198, "symmetry": "Bg", "relative_intensity": null, "raman_active": true, "kinetic_energy": "Ir 83%"}, {"frequency_cm-1": 207, "symmetry": "Au (∥ b)", "relative_intensity": 21, "raman_active": false, "kinetic_energy": "As 72%, Ir 23%"}, {"frequency_cm-1": 212, "symmetry": "Ag", "relative_intensity": null, "raman_active": true, "kinetic_energy": "As 53%, Ir 42%"}, {"frequency_cm-1": 212, "symmetry": "Bg", "relative_intensity": null, "raman_active": true, "kinetic_energy": "As 64%, Ir 30%"}, {"frequency_cm-1": 216, "symmetry": "Bu (⊥ b)", "relative_intensity": 82, "raman_active": false, "kinetic_energy": "As 69%, Ir 27%"}, {"frequency_cm-1": 224, "symmetry": "Ag", "relative_intensity": null, "raman_active": true, "kinetic_energy": "As 86%"}, {"frequency_cm-1": 229, "symmetry": "Au (∥ b)", "relative_intensity": 5, "raman_active": false, "kinetic_energy": "As 81%, Ir 16%"}, {"frequency_cm-1": 231, "symmetry": "Bg", "relative_intensity": null, "raman_active": true, "kinetic_energy": "As 78%, Ir 20%"}, {"frequency_cm-1": 233, "symmetry": "Bu (⊥ b)", "relative_intensity": 62, "raman_active": false, "kinetic_energy": "As 82%, Ir 16%"}, {"frequency_cm-1": 241, "symmetry": "Au (∥ b)", "relative_intensity": 47, "raman_active": false, "kinetic_energy": "As 73%, Ir 24%"}, {"frequency_cm-1": 242, "symmetry": "Bu (⊥ b)", "relative_intensity": 46, "raman_active": false, "kinetic_energy": "As 81%, Ir 17%"}, {"frequency_cm-1": 247, "symmetry": "Ag", "relative_intensity": null, "raman_active": true, "kinetic_energy": "As 81%, Ir 19%"}, {"frequency_cm-1": 258, "symmetry": "Bg", "relative_intensity": null, "raman_active": true, "kinetic_energy": "As 81%, Ir 16%"}, {"frequency_cm-1": 325, "symmetry": "Ag", "relative_intensity": null, "raman_active": true, "kinetic_energy": "P 90%", "motion": "stretches Ir–P"}, {"frequency_cm-1": 328, "symmetry": "Bg", "relative_intensity": null, "raman_active": true, "kinetic_energy": "P 92%", "motion": "stretches Ir–P"}, {"frequency_cm-1": 343, "symmetry": "Au (∥ b)", "relative_intensity": 6, "raman_active": false, "kinetic_energy": "P 92%", "motion": "stretches Ir–P"}, {"frequency_cm-1": 349, "symmetry": "Bu (⊥ b)", "relative_intensity": 100, "raman_active": false, "kinetic_energy": "P 89%", "motion": "stretches Ir–P"}, {"frequency_cm-1": 383, "symmetry": "Ag", "relative_intensity": null, "raman_active": true, "kinetic_energy": "P 88%", "motion": "stretches As–P"}, {"frequency_cm-1": 393, "symmetry": "Au (∥ b)", "relative_intensity": 45, "raman_active": false, "kinetic_energy": "P 86%", "motion": "stretches As–P"}, {"frequency_cm-1": 396, "symmetry": "Bu (⊥ b)", "relative_intensity": 41, "raman_active": false, "kinetic_energy": "P 89%", "motion": "stretches As–P"}, {"frequency_cm-1": 417, "symmetry": "Bg", "relative_intensity": null, "raman_active": true, "kinetic_energy": "P 85%", "motion": "stretches As–P"}, {"frequency_cm-1": 439, "symmetry": "Ag", "relative_intensity": null, "raman_active": true, "kinetic_energy": "P 97%", "motion": "stretches Ir–P"}, {"frequency_cm-1": 448, "symmetry": "Bu (⊥ b)", "relative_intensity": 69, "raman_active": false, "kinetic_energy": "P 93%", "motion": "stretches Ir–P"}, {"frequency_cm-1": 449, "symmetry": "Au (∥ b)", "relative_intensity": 29, "raman_active": false, "kinetic_energy": "P 93%", "motion": "stretches Ir–P"}, {"frequency_cm-1": 496, "symmetry": "Bg", "relative_intensity": null, "raman_active": true, "kinetic_energy": "P 96%", "motion": "stretches Ir–P"}]}, "structure": {"cell": {"a": 5.946, "b": 5.946, "c": 6.011, "beta": 111.64}, "sites": [["Ir", "4e", 0.2178, 0.0091, 0.2059], ["As", "4e", 0.3425, 0.6208, 0.1338], ["P", "4e", 0.1586, 0.1286, 0.8184]], "relaxed_in": "r²SCAN", "starting_structure": "a calculated one, made by putting other elements into a structure from the Materials Project or the Crystallography Open Database and relaxing it with the learned potential PET-OMat"}, "ground_state": {"method": "r²SCAN", "program": "dft", "energy_above_hull_meV_per_atom": 0, "magnetic_order": "none"}, "notes_on_the_results": {"notes": ["The second strongest line, at 216 cm⁻¹, is 82% as strong as the strongest, so a small error could make them change places.", "The Born charges, as means over directions and each element's atoms, are −4.96 for Ir, 2.26 for As and 2.70 for P. A line's dipole needn't follow from the mean Born charges, since their principal values run from 1.81 to 2.70 for As.", "The remaining notes are on the crystal's structure and ground state.", "At its size, the gap in r²SCAN is typically 20 to 40% too narrow, by our tests, and can be under half the real one."]}, "run_times": {"this_property": ["r²SCAN DFPT Γ-point phonons, permittivity and Born charges with their ground state (12 atoms, 120 k-points, further k-points of its own for the field's response): 1.8 min on 16 vCPUs (Intel Xeon)."]}}